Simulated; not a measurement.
{"formula": "TlAgNpSe3", "space_group": "Cmcm", "property": "effective masses", "method": {"name": "r²SCAN+rVV10 without spin–orbit coupling or phonons, as the bare bands' conductivity masses, averaged over each edge's carriers at 300 K", "program": "The DFT code and BoltzTraP2 26.3.1", "known_error": "We have no test on magnets or on bands as narrow as its electrons', whose masses depend strongly on the functional, and whose real carriers often hop as small polarons."}, "notes": ["A carrier's mass is the harmonic mean over directions.", "The distance to the next band is the least at one k-point, among the states within 0.1 eV of the edge.", "The masses are averaged over magnetic domains.", "The moments are held in their order, which a real crystal may have lost at 300 K. Another order, even of nearly the same energy, can halve or double a heavy mass.", "In reality an actinide's 5f bands are much changed by spin–orbit coupling and by correlation, which are left out, so the figures for any edge that is made of them are only a rough guide.", "The remaining notes are on the crystal's structure and ground state.", "A partly filled 5f shell has several states in r²SCAN, and a calculation can end in one that is up to 0.1 eV per atom above the lowest, with another gap and another ranking of the magnetic orders.", "The ground state's moments on neptunium are the spins alone, without the orbital moments that spin–orbit coupling brings. The real moments on neptunium, and their order, may be quite different, or they may vanish.", "r²SCAN puts the filled 5f levels of neptunium too high and the empty ones too low, so the real gap may be much wider than r²SCAN's.", "r²SCAN+rVV10 can choose the wrong magnetic order, or give one to a crystal that really has none."], "values": {"electron_mass_mₑ": 4.7, "electron_masses_by_direction_mₑ": {"along a": 2.9, "along b": 5.3, "along c": 8.7}, "electron_density_of_states_mass_mₑ": 6.4, "effective_density_of_conduction_states_at_300_K_per_cm3": 4e+20, "distance_to_the_next_conduction_band_of_its_spin_eV": 0.0, "hole_mass_mₑ": 2.1, "hole_masses_by_direction_mₑ": {"along a": 1.4, "along b": 2.1, "along c": 4.1}, "hole_density_of_states_mass_mₑ": 1.8, "effective_density_of_valence_states_at_300_K_per_cm3": 5.9e+19, "distance_to_the_next_valence_band_of_its_spin_eV": 0.02}, "structure": {"cell": {"a": 4.193, "b": 14.029, "c": 10.833}, "sites": [["Tl", "4c", 0, 0.2548, 0.25], ["Ag", "4c", 0, 0.5495, 0.25], ["Np", "4a", 0, 0, 0], ["Se", "4c", 0, 0.9323, 0.25], ["Se", "8f", 0, 0.3652, 0.5384]], "relaxed_in": "r²SCAN+rVV10", "starting_structure": "a calculated one from the Open Quantum Materials Database"}, "ground_state": {"method": "r²SCAN+rVV10", "program": "dft", "energy_above_hull_meV_per_atom": 0, "magnetic_order": "antiferromagnetic"}, "notes_on_the_results": {"notes": ["The magnetic cell is twice as large as the crystal's primitive cell. That folds the bands, so the next band can be the same one, brought from another wavevector."]}, "run_times": {"this_property": ["r²SCAN+rVV10 single point with band energies, 7 runs (24 atoms, 96 k-points, spin-polarised): from 9.0 min (bands at 32 k-points) to 30 min (bands at 160 k-points) on 16 vCPUs, summing to 2.1 h.", "BoltzTraP2, band interpolation and Boltzmann transport (24 atoms, 28 bands, 481 irreducible k-points): 9 s on 4 vCPUs (Intel Xeon).", "Together these used 33 vCPU-hours."]}}